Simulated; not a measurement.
{"formula": "YbBi2O4I", "space_group": "P4/mmm", "property": "band gap and magnetic moments under pressure", "method": {"name": "r²SCAN, from cells of slightly less and more volume with the shape and atoms relaxed, at 0 K", "program": "dft", "known_error": "In our tests of r²SCAN on nine mostly stiff crystals without moments, the gap's dE/d ln V was on average 1.0 eV from the measured one and its dE/dP 7 meV per GPa, though a soft crystal's error per GPa can be many times that, and those tests say nothing of a magnet's slopes."}, "notes": ["The slopes leave out spin–orbit coupling, which can change them.", "The remaining notes are on the crystal's structure and ground state.", "r²SCAN binds trivalent Yb too weakly, by about 0.6 eV for each Yb atom beyond its usual error, and divalent YbCl₂ by 0.4, in our tests against measurement. It also puts Yb's filled 4f levels too high, which narrows the gap of a compound of divalent Yb or closes it.", "Beside the open 4f shell of trivalent Ce, Eu or Yb, the gap in r²SCAN usually opens at the 4f levels, and was 4 to 8 times too narrow in our tests on five oxides.", "With spin–orbit coupling a gap in r²SCAN is usually too narrow, so it needn't be nearer the real one than the gap without.", "r²SCAN can choose the wrong magnetic order, or give one to a crystal that really has none."], "values": {"gap_slope_with_pressure_meV_per_GPa": 133, "gap_slope_with_log_volume_eV": -8.92, "least_direct_gap_slope_with_log_volume_eV": -8.99, "log_moment_slope_with_log_volume": -0.06, "hydrostatic_bulk_modulus_GPa": 67.3}, "structure": {"cell": {"a": 3.885, "c": 9.668}, "sites": [["Yb", "1a", 0, 0, 0], ["Bi", "2h", 0.5, 0.5, 0.2532], ["O", "4i", 0, 0.5, 0.1393], ["I", "1b", 0, 0, 0.5]], "relaxed_in": "r²SCAN", "starting_structure": "a measured one from the Crystallography Open Database"}, "ground_state": {"method": "r²SCAN", "program": "dft", "energy_above_hull_meV_per_atom": 0, "band_gap_eV": 0.51, "band_gap_with_spin_orbit_eV": 0.37, "magnetic_order": "antiferromagnetic"}, "notes_on_the_results": {"notes": ["With 2% less and more volume (steps of 0.02 in ln V), and the shape and atoms relaxed, in the same magnetic order, the pressure changes by +1.41 and −1.28 GPa, which is a bulk modulus of 67.3 GPa. Each 1% of volume changes a by 0.18% and c by 0.64%.", "The r²SCAN gap changes by +177 meV when squeezed and by −180 meV when stretched, so dE/d ln V is −8.92 eV and dE/dP is 132.5 meV per GPa.", "The least direct gap changes by +179 meV when squeezed and by −181 meV when stretched, so its dE/d ln V is −8.99 eV and its dE/dP is 133.5 meV per GPa.", "The integral of the spin density's size, which is 0.12 μB per atom, changes by +0.13% when squeezed and by −0.12% when stretched, so d ln m/d ln V is −0.06."]}, "run_times": {"this_property": ["r²SCAN relaxation in a fixed cell, 6 runs (16 atoms, 128 k-points, spin-polarised): from 37 s (1 step) to 88 s (5 steps) on 16 vCPUs (AMD EPYC), summing to 6.3 min.", "r²SCAN single point with band energies, 3 runs (16 atoms, 128 k-points, bands at 30 k-points, spin-polarised): 24 to 31 s each on 16 vCPUs (AMD EPYC), summing to 82 s.", "Together these used 2.0 vCPU-hours."]}}